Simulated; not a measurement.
{"formula": "CaBiO(CO3)F", "space_group": "Pcca", "property": "Seebeck coefficient against doping and temperature", "of": {"carriers": "electrons"}, "method": {"name": "Boltzmann equation at a constant relaxation time, on HSE06's bands with spin–orbit coupling, as our own script fitted them to its levels and r²SCAN's", "program": "The DFT code and BoltzTraP2 26.3.1", "known_error": "In our only tests with gaps over 1 eV in r²SCAN, on three oxides and TiCoSb, whose gaps reach 2.2 eV, it fell short of all 14 measured coefficients, typically by a third. Our checks add no k-points between the lines that a note describes, so a value can occasionally be off by several times what they show, above all where many bands cross near an edge, as in a supercell."}, "notes": ["Each mass is that of one parabolic band with as many electrons and the same conductivity or Seebeck coefficient.", "While one sign of carrier conducts, the coefficient depends on how the relaxation time changes with energy, and not on its length. The second set of values has scattering in proportion to the density of states, which in doped crystals missed measurements by more, nearly always falling short, and sometimes had the wrong sign.", "The highest power factor is sought among the dopings of 10¹⁷ to 10²¹ per cm³ that give the coefficient the carriers' own sign, and leave the Fermi level within 0.5 eV of the gap.", "Doping only moves the Fermi level in the static crystal's bands, which is crude at 10²¹ per cm³. Phonon drag and polarons are left out, and whether the crystal can be so doped or so heated isn't calculated.", "The remaining notes are on the crystal's structure and ground state.", "With spin–orbit coupling a gap in r²SCAN is usually too narrow, so it needn't be nearer the real one than the gap without."], "caution": "Some of these results are doubtful; see the notes after them.", "values": {"net_doping_per_cm3": [1e+18, 1e+19, 1e+20, 1e+21], "seebeck_coefficient_microvolt_per_K": {"300 K": [-486, -288, -103, -24], "600 K": [-564, -366, -178, -48], "900 K": [-617, -419, -227, -72]}, "seebeck_coefficient_with_scattering_by_density_of_states_microvolt_per_K": {"300 K": [-472, -274, -82, -14], "600 K": [-530, -331, -136, -23], "900 K": [-571, -373, -178, -31]}, "seebeck_coefficient_by_axis_microvolt_per_K": {"a": {"300 K": [-486, -288, -103, -24], "600 K": [-564, -366, -178, -48], "900 K": [-616, -419, -227, -72]}, "b": {"300 K": [null, null, null, null], "600 K": [null, null, null, null], "900 K": [null, null, null, null]}, "c": {"300 K": [-486, -288, -103, -24], "600 K": [-564, -366, -178, -48], "900 K": [-617, -419, -227, -71]}}, "conductivity_over_relaxation_time_1e18_per_ohm_m_s": {"300 K": [0.036, 0.36, 3.4, 26], "600 K": [0.033, 0.33, 3.2, 25], "900 K": [0.031, 0.31, 3.0, 24]}, "conductivity_over_relaxation_time_by_axis_1e18_per_ohm_m_s": {"a": {"300 K": [0.054, 0.54, 5.1, 39], "600 K": [0.05, 0.5, 4.8, 37], "900 K": [0.046, 0.46, 4.5, 35]}, "b": {"300 K": [null, null, null, null], "600 K": [null, null, null, null], "900 K": [null, null, null, null]}, "c": {"300 K": [0.054, 0.54, 5.0, 39], "600 K": [0.049, 0.49, 4.7, 37], "900 K": [0.046, 0.46, 4.4, 35]}}, "fermi_level_above_the_conduction_band_bottom_eV": {"300 K": [-0.09, -0.03, 0.06, 0.35], "600 K": [-0.23, -0.1, 0.04, 0.34], "900 K": [-0.38, -0.2, 0.0, 0.33]}, "conductivity_mass_in_electron_masses": {"300 K": [0.78, 0.78, 0.84, 1.1], "600 K": [0.85, 0.85, 0.89, 1.1], "900 K": [0.92, 0.92, 0.95, 1.2]}, "seebeck_mass_in_electron_masses": {"300 K": [0.94, 0.93, 0.8, 0.81], "600 K": [0.86, 0.86, 0.85, 0.81], "900 K": [0.87, 0.87, 0.87, 0.82]}, "highest_power_factor_over_relaxation_time_1e10_W_per_m_K2_s": {"300 K": 4.2, "600 K": 11, "900 K": 18}, "doping_at_that_power_factor_per_cm3": {"300 K": 4e+19, "600 K": 2e+20, "900 K": 3e+20}, "seebeck_coefficient_at_that_power_factor_microvolt_per_K": {"300 K": -166, "600 K": -123, "900 K": -148}, "gap_of_these_bands_eV": 3.61}, "structure": {"cell": {"a": 5.354, "b": 13.591, "c": 5.359}, "sites": [["Ca", "4c", 0, 0.4006, 0.25], ["Bi", "4c", 0, 0.0945, 0.25], ["C", "4c", 0, 0.7439, 0.25], ["O", "4c", 0, 0.8406, 0.25], ["O", "4d", 0.25, 0, 0.0027], ["O", "8f", 0.1482, 0.3007, 0.8973], ["F", "4e", 0.25, 0.5, 0.0125]], "relaxed_in": "r²SCAN", "starting_structure": "a measured one from the Crystallography Open Database"}, "ground_state": {"method": "r²SCAN", "program": "dft", "energy_above_hull_meV_per_atom": 0, "magnetic_order": "none"}, "notes_on_the_results": {"notes": ["The bands are r²SCAN's, corrected by a fit to HSE06's own levels at 36 k-points. Near the edges the fit misses a point that is left out of it by about 2 meV, on average.", "The bands have a gap of 3.61 eV, against a gap of 2.57 eV in r²SCAN with spin–orbit coupling.", "The sums count the calculated bands' states within 1.2 eV of the band edges, with BoltzTraP2's limit on the Fermi function's argument (fd._FD_XMAX) set to 60. For the second set, our script finds the mean squared velocity at each energy in bins of 0.005 meV, on up to eight randomly shifted k-meshes.", "BoltzTraP2 interpolated the bands from 369 k-points that symmetry leaves distinct, and misses further points near the edges by about 1 meV. The crystal's lattice planes lie up to 13.6 Å apart, so each k-point near a band edge was put on a line of 16 across the zone, at right angles to those planes. As a check, the sums were repeated with lines of half as many, and with a Fourier series that is smoother from one line to the next, each time with other random shifts. That changes the given tables of Seebeck coefficients and conductivities by 1% or less, with a coefficient's size taken as at least 86 μV/K and at most 500. The values along an axis are null wherever it conducts under 2% as well as the best, since the fit's errors of a few meV can exceed the bands' own dispersion along it.", "The values without an axis are for grains of all orientations side by side. It can conduct under 5% as well along b as it does at best, so the coefficient there is of little use.", "The remaining notes are on the crystal's structure and ground state.", "Without spin–orbit coupling, a wide gap in r²SCAN of an oxide of Bi is typically within about 10% of the measured edge of absorption."]}, "run_times": {"this_property": ["r²SCAN+SOC single point with band energies, 6 runs (32 atoms, 36 k-points): from 23 s (bands at 6 k-points) to 81 s (bands at 61 k-points) on 16 vCPUs, summing to 4.1 min.", "Gaussian-process model of a hybrid's correction to the bands, 3 runs: 1 to 2 s each on 4 vCPUs (AMD EPYC), summing to 4 s.", "HSE06+SOC single point with band energies, 5 runs (32 atoms, 12 k-points, bands at 6 k-points, light settings): 84 s to 1.7 min each on 32 vCPUs (AMD EPYC), summing to 7.9 min.", "r²SCAN+SOC single point with band energies, 5 runs (32 atoms, 36 k-points): from 2.0 min (bands at 54 k-points) to 5.4 min (bands at 55 k-points) on 16 vCPUs (Intel Xeon), summing to 16 min.", "BoltzTraP2, band interpolation and Boltzmann transport, 3 runs (32 atoms, 14 bands): from 26 s (201 irreducible k-points) to 44 s (369 irreducible k-points) on 4 vCPUs (AMD EPYC), summing to 99 s.", "Together these used 9.8 vCPU-hours."]}}